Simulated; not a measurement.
{"formula": "Tl3Y2NpS6", "space_group": "C2/m", "property": "altermagnetism and spin splitting", "method": {"name": "r²SCAN+rVV10", "program": "dft", "known_error": "Its classing of a given order agreed with a second analysis for all 137 antiferromagnets in our tests, so it is as sure as the calculated order and structure."}, "notes": ["These values belong to the calculated collinear order, which may well not be the real one, and another order would have others.", "The values leave out spin–orbit coupling.", "The remaining notes are on the crystal's structure and ground state.", "A partly filled 5f shell has several states in r²SCAN, and a calculation can end in one that is up to 0.1 eV per atom above the lowest, with another gap and another ranking of the magnetic orders.", "The moments on neptunium are the spins alone, without the orbital moment, which opposes the spin and is usually as large or larger. The real moments on neptunium, and their order, may be quite different, or they may vanish.", "r²SCAN puts the filled 5f levels of neptunium too high and the empty ones too low, so the real gap may be much wider than r²SCAN's.", "With spin–orbit coupling a gap in r²SCAN+rVV10 is usually too narrow, so it needn't be nearer the real one than the gap without.", "r²SCAN+rVV10 can choose the wrong magnetic order, or give one to a crystal that really has none."], "structure": {"cell": {"a": 6.995, "b": 12.112, "c": 7.785, "beta": 107.41}, "sites": [["Tl", "2a", 0, 0, 0], ["Tl", "4g", 0, 0.3343, 0], ["Y", "4h", 0, 0.1667, 0.5], ["Np", "2d", 0, 0.5, 0.5], ["S", "4i", 0.2272, 0, 0.7001], ["S", "8j", 0.2368, 0.3302, 0.7013]], "relaxed_in": "r²SCAN+rVV10", "starting_structure": "a calculated one from the Alexandria database"}, "values": {"is_altermagnet": false, "largest_spin_moment_within_a_sphere_μB": 3.59}, "ground_state": {"method": "r²SCAN+rVV10", "program": "dft", "energy_above_hull_meV_per_atom": 4, "magnetic_order": "antiferromagnetic"}, "notes_on_the_results": {"notes": ["In the calculated order, spins are opposed in 2/3 of the Np–Np pairs at 6.99 Å and in none at 7.79 Å. The real crystal's pattern can be another.", "It isn't an altermagnet, since a translation takes one spin's atoms to the other's, which makes the two spins' bands the same at every k-point. None of the orders that were searched is one."]}}